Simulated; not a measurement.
{"formula": "CsBa2SnS4Cl", "space_group": "I4/mcm", "property": "band gap", "method": {"name": "HSE06, without phonons or spin–orbit coupling, but for the values that name the coupling", "program": "dft", "known_error": "In our tests on 150 semiconductors to which it gave 1 to 4 eV, HSE06 missed the measured gap by 0.3 eV on average, and was up to about 1 eV too narrow in ionic ones."}, "notes": ["The change that spin–orbit coupling makes to the gap is from HSE06 made self-consistent with it.", "Coordinates of k are in the reciprocal axes of the conventional cell."], "structure": {"cell": {"a": 8.719, "c": 14.182}, "sites": [["Cs", "4a", 0, 0, 0.25], ["Ba", "8h", 0.1607, 0.6607, 0], ["Sn", "4b", 0, 0.5, 0.25], ["S", "16l", 0.1448, 0.6448, 0.3616], ["Cl", "4c", 0, 0, 0]], "relaxed_in": "r²SCAN+rVV10", "starting_structure": "a calculated one from the Open Quantum Materials Database"}, "values": {"band_gap_eV": 3.37, "gap_type": "indirect", "valence_top_at": "zone-boundary point k = (0.5, 0.5, 0)", "conduction_bottom_at": "zone-boundary point k = (0, 0, 1)", "least_direct_gap_eV": 3.44, "least_direct_gap_at": "zone-boundary point k = (0, 0, 1)", "band_gap_with_spin_orbit_eV": 3.37, "least_direct_gap_with_spin_orbit_eV": 3.44}, "measured": ["Measured on CsBa2SnS4Cl (α, monoclinic): band gap 2.6 eV."], "ground_state": {"method": "r²SCAN+rVV10", "program": "dft", "energy_above_hull_meV_per_atom": 0, "band_gap_eV": 2.71, "band_gap_with_spin_orbit_eV": 2.71, "magnetic_order": "none"}, "run_times": {"this_property": ["HSE06 single point with band energies (18 atoms, 16 k-points, bands at 2 k-points): 33 s on 16 vCPUs (AMD EPYC).", "HSE06 single point (18 atoms, 2×2×2 k-mesh): 13 s on 16 vCPUs (AMD EPYC).", "HSE06+SOC single point (18 atoms, 2×2×2 k-mesh): 44 s on 16 vCPUs (AMD EPYC).", "Together these used 24 vCPU-minutes."]}}